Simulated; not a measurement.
{"material": "amorphous SiO₂/largely crystalline HfO₂ with an oxide layer of 50% Dy and 50% Nb", "family": "dipole layers between amorphous silica and largely crystalline hafnia", "design": {"dopant": "Dy", "codopant": "Nb", "share": 50}, "added_cations_1e14_per_cm2": {"Dy": 3.63, "Nb": 3.63}, "method": "Learned potentials made this structure. NEP89 quenched the two films, and PET-MAD relaxed them, and then, with every mass set to 25 u, melted the middle of the stack at 5000 K, held it at 3200 K for 4.5 ps, cooled it to 1400 K in 9 ps and then to 100 K, and relaxed it. r²SCAN in our DFT code at 500 eV (PAW, Γ point, dipole correction) then relaxed it for up to 12 steps, towards 0.12 eV/Å. Atoms tagged 0 stayed where the potentials put them, and those tagged 2 moved as one body. The undoped stacks' and crystalline oxides' values were calculated beforehand in our DFT code, with the same PAW files. A threshold shift is the vacuum step of a blank, which is the same stack with a layer of HfO₂, less this stack's. The learned potential is poor for open 4f shells, so it melted Y in place of Dy, and only the DFT relaxation tells the two apart. There Dy is trivalent, with its 4f electrons held in the core, so their levels are left out of the gap.", "check_against_measurements": "This method missed its check: for six elements, differences between mean shifts were 0.32 V off, where 0.25 was allowed and predicting no change gives 0.44. That supports a large change's direction, and not its size. The other quantities are unchecked. Measured with Dy alone, in other stacks: about −0.25 V from a 1 nm cap, of which an unknown share reached the interface (Van Elshocht et al., Journal of Vacuum Science and Technology B 27, 209, 2009). No measured shift was compared for Nb.", "limits": "There is no silicon channel, gate metal or fixed charge, and the layer was put at the interface by hand. The potentials have no explicit long-range electrostatics. PET-MAD's energies favour large dipoles more than r²SCAN's do, so it probably exaggerates differences between layers. The slab's free faces can set its gap. The melt's height is fixed by an assumed volume for each oxide, which the added thickness mostly repeats.", "note": "This is one small glass. Its step scatters from glass to glass by 0.6 to 1.2 V, depending on the layer, so only the mean of many is a prediction. A state's shares are as our DFT code divides it among the atoms, and another division would give other shares.", "caution": "Some of these results are doubtful; see the notes after them.", "zero_of_the_shifts": "The blank only adds HfO₂ to HfO₂, which should shift nothing, yet its vacuum step lies 0.26 ± 0.05 V from that of the stack with no layer, for an unknown cause. So the zero of these shifts is unsure by about that much, and those from the blank were mostly more negative than the measured ones.", "threshold_shift_of_all_cells_V": {"mean": -0.308, "standard_error": 0.074, "cells": 126, "mean_from_the_stack_with_no_layer": -0.041}, "r2SCAN": {"vacuum_step_hafnia_less_silica_eV": -0.529, "slab_gap_eV": 3.441, "highest_filled_state_shares": {"O": 0.96, "Si": 0.0, "Hf": 0.04, "Dy": 0.0, "Nb": 0.0}, "lowest_empty_state_shares": {"O": 0.32, "Si": 0.01, "Hf": 0.01, "Dy": 0.03, "Nb": 0.63}, "threshold_shift_V": -0.747, "largest_force_left_eV_per_angstrom": 0.106, "dopants": {"Dy": {"effective_coordination_number": 5.74, "oxygen_bond_angstrom": 2.277, "share_of_its_oxygens_on_Si": 0.32, "share_of_its_oxygens_on_Hf": 0.77}, "Nb": {"effective_coordination_number": 4.47, "oxygen_bond_angstrom": 1.912, "share_of_its_oxygens_on_Si": 0.28, "share_of_its_oxygens_on_Hf": 0.56}}, "Si_O_Si_bridges": 41, "oxygens_on_one_Si": 14, "O_O_bonds": 0}, "structure_from_the_learned_potentials": {"cell_angstrom": [10.5, 10.5, 30.0], "elements": "O O O O O O Si O Si Si Si O O O O O Si Si Si O O O O O O Si Si Si O O O Si O O O O Si O O O O Si O O O O Si Si O O Si Si O O Si O O O O O Si Si Si Si O O O Si O O O Si O O Hf O O Hf Hf Hf O O O Hf O O O O Hf O O O Hf O O Hf O O O O Hf O Hf O O Hf O O O O O O Hf Hf Hf O Hf Hf O O O Hf Hf O Hf O O O Hf O Hf O O O O O O O O Hf Hf O O Hf Dy O O Nb Dy O O O Dy O O Nb O O Dy O Nb O O O O O O Nb", "tags": "010001100100101110101101100111011110100001101111011100001100000110101010222211121121122122122121222111221222211122111111122211121211212121222211111111111111111111111111", "positions_angstrom": [[2.609, 7.785, 8.432], [10.052, 9.561, 16.183], [5.663, 5.964, 8.649], [4.306, 8.141, 6.484], [8.296, 1.01, 6.32], [6.105, 9.326, 14.711], [8.308, 10.004, 11.338], [8.242, 5.737, 7.644], [5.286, 4.387, 8.583], [8.158, 4.73, 13.058], [10.488, 8.053, 6.598], [6.395, 3.799, 7.573], [1.304, 4.896, 14.655], [2.153, 3.563, 5.864], [5.323, 3.907, 10.126], [1.12, 9.725, 9.77], [5.283, 4.09, 11.747], [8.825, 5.439, 6.157], [1.26, 8.19, 9.231], [3.838, 4.085, 7.921], [8.991, 8.512, 11.415], [4.255, 5.225, 12.319], [0.274, 1.742, 6.153], [7.075, 9.995, 10.261], [4.881, 0.957, 10.397], [6.728, 1.001, 6.65], [0.624, 3.317, 6.398], [4.36, 1.216, 11.889], [7.722, 6.858, 9.931], [9.499, 0.493, 10.875], [6.477, 1.127, 8.278], [5.852, 0.159, 9.412], [8.81, 5.929, 12.152], [6.758, 7.492, 12.433], [9.333, 3.676, 13.347], [6.797, 8.0, 7.668], [0.917, 3.56, 9.522], [1.538, 8.068, 6.08], [9.853, 0.628, 8.348], [2.889, 5.972, 6.408], [6.051, 10.086, 6.226], [1.185, 5.496, 10.881], [0.955, 1.981, 9.908], [4.785, 4.361, 5.504], [2.804, 0.863, 11.982], [2.205, 4.506, 10.035], [1.728, 0.727, 13.198], [0.148, 0.569, 9.745], [9.567, 6.902, 5.86], [10.41, 4.543, 10.411], [6.52, 0.111, 13.822], [7.993, 7.174, 11.489], [9.976, 4.324, 5.828], [4.895, 9.647, 8.548], [7.15, 6.618, 8.461], [6.222, 2.207, 5.667], [1.517, 5.788, 12.411], [1.031, 7.145, 10.492], [7.487, 4.775, 5.394], [0.604, 3.731, 7.952], [3.409, 4.463, 6.387], [5.507, 8.925, 7.23], [6.265, 3.812, 5.953], [9.649, 0.007, 17.459], [4.698, 2.705, 12.346], [0.049, 7.833, 8.249], [8.965, 9.572, 18.561], [2.859, 7.511, 6.848], [6.812, 4.242, 12.278], [9.984, 9.557, 6.249], [7.745, 10.459, 12.78], [9.77, 0.587, 6.741], [8.752, 3.552, 22.592], [1.759, 8.803, 22.598], [7.002, 10.216, 23.077], [3.502, 1.157, 24.606], [0.016, 4.939, 20.934], [1.716, 0.564, 19.957], [1.827, 4.395, 20.167], [5.254, 2.304, 24.18], [1.33, 2.372, 16.069], [6.012, 0.17, 17.898], [3.508, 8.848, 24.557], [8.578, 9.033, 20.375], [4.027, 6.625, 17.356], [1.756, 6.081, 22.789], [7.005, 6.407, 24.601], [1.803, 7.528, 14.535], [7.004, 4.966, 23.075], [1.755, 3.553, 22.594], [8.964, 4.695, 18.503], [5.257, 3.55, 22.593], [3.504, 10.216, 23.08], [6.744, 6.597, 16.835], [8.754, 8.801, 22.595], [2.763, 0.992, 16.6], [0.006, 6.407, 24.603], [5.253, 0.829, 22.791], [7.005, 1.158, 24.601], [8.697, 1.307, 17.179], [8.067, 4.982, 16.617], [6.59, 3.634, 16.95], [8.753, 2.304, 24.176], [3.506, 3.599, 24.551], [2.137, 4.084, 18.215], [1.756, 7.552, 24.181], [1.755, 0.831, 22.79], [0.004, 1.159, 24.604], [3.506, 6.405, 24.602], [1.053, 2.451, 19.959], [9.894, 7.398, 20.434], [3.607, 4.482, 20.99], [0.004, 10.218, 23.079], [3.505, 4.966, 23.075], [8.772, 5.658, 20.207], [4.639, 8.528, 19.037], [5.43, 3.811, 20.505], [0.988, 8.013, 12.633], [7.123, 4.795, 20.964], [7.476, 7.302, 19.724], [9.358, 6.62, 16.375], [5.255, 7.553, 24.177], [1.754, 2.304, 24.179], [0.004, 8.849, 24.554], [5.806, 6.952, 18.539], [2.17, 6.452, 19.818], [5.485, 2.06, 19.78], [8.754, 0.828, 22.789], [1.267, 7.882, 20.747], [5.253, 8.801, 22.592], [5.132, 0.068, 19.68], [1.86, 9.015, 19.258], [5.255, 6.078, 22.786], [3.762, 4.578, 14.963], [7.002, 8.85, 24.551], [1.364, 7.354, 17.126], [7.004, 3.6, 24.553], [3.191, 0.795, 18.574], [0.002, 3.6, 24.55], [0.004, 4.968, 23.076], [8.755, 7.553, 24.18], [8.755, 6.08, 22.789], [0.065, 9.956, 20.91], [6.56, 1.639, 16.74], [6.66, 7.248, 14.566], [0.778, 9.976, 12.892], [6.893, 10.067, 20.795], [0.058, 7.775, 15.676], [0.115, 2.9, 17.858], [7.667, 5.259, 14.539], [4.502, 7.001, 14.462], [0.582, 0.65, 18.01], [4.095, 4.28, 17.095], [3.214, 9.382, 16.548], [6.781, 1.336, 14.808], [3.16, 5.813, 13.81], [5.11, 0.213, 12.947], [9.577, 3.738, 16.052], [3.781, 9.044, 14.188], [0.992, 2.141, 13.344], [0.319, 3.42, 14.592], [2.921, 8.207, 12.437], [3.422, 10.496, 20.962], [5.308, 5.071, 18.938], [2.583, 0.417, 14.564], [4.394, 2.071, 16.495], [9.87, 7.763, 13.951], [2.905, 8.053, 17.844]]}, "structure_after_r2SCAN": {"cell_angstrom": [10.5, 10.5, 30.0], "elements": "O O O O O O Si O Si Si Si O O O O O Si Si Si O O O O O O Si Si Si O O O Si O O O O Si O O O O Si O O O O Si Si O O Si Si O O Si O O O O O Si Si Si Si O O O Si O O O Si O O Hf O O Hf Hf Hf O O O Hf O O O O Hf O O O Hf O O Hf O O O O Hf O Hf O O Hf O O O O O O Hf Hf Hf O Hf Hf O O O Hf Hf O Hf O O O Hf O Hf O O O O O O O O Hf Hf O O Hf Dy O O Nb Dy O O O Dy O O Nb O O Dy O Nb O O O O O O Nb", "tags": "010001100100101110101101100111011110100001101111011100001100000110101010222211121121122122122121222111221222211122111111122211121211212121222211111111111111111111111111", "positions_angstrom": [[2.609, 7.785, 8.432], [10.002, 9.413, 16.175], [5.663, 5.964, 8.649], [4.306, 8.141, 6.484], [8.296, 1.01, 6.32], [6.137, 9.256, 14.705], [8.31, 9.975, 11.331], [8.242, 5.737, 7.644], [5.286, 4.387, 8.583], [8.168, 4.664, 13.035], [10.488, 8.053, 6.598], [6.395, 3.799, 7.573], [1.303, 4.839, 14.668], [2.153, 3.563, 5.864], [5.316, 3.887, 10.119], [1.116, 9.715, 9.765], [5.304, 4.035, 11.744], [8.825, 5.439, 6.157], [1.26, 8.181, 9.234], [3.838, 4.085, 7.921], [8.971, 8.481, 11.406], [4.295, 5.168, 12.345], [0.274, 1.742, 6.153], [7.082, 9.979, 10.249], [4.894, 0.937, 10.407], [6.728, 1.001, 6.65], [0.624, 3.317, 6.398], [4.371, 1.167, 11.901], [7.71, 6.834, 9.938], [9.496, 0.473, 10.871], [6.477, 1.127, 8.278], [5.859, 0.15, 9.412], [8.808, 5.881, 12.142], [6.769, 7.43, 12.47], [9.367, 3.633, 13.324], [6.797, 8.0, 7.668], [0.927, 3.546, 9.52], [1.538, 8.068, 6.08], [9.853, 0.628, 8.348], [2.889, 5.972, 6.408], [6.051, 10.086, 6.226], [1.225, 5.471, 10.874], [0.958, 1.968, 9.905], [4.785, 4.361, 5.504], [2.812, 0.833, 11.983], [2.229, 4.478, 10.017], [1.738, 0.664, 13.197], [0.143, 0.559, 9.746], [9.567, 6.902, 5.86], [10.437, 4.534, 10.417], [6.528, 0.053, 13.819], [7.989, 7.136, 11.5], [9.976, 4.324, 5.828], [4.895, 9.647, 8.548], [7.15, 6.618, 8.461], [6.222, 2.207, 5.667], [1.594, 5.76, 12.394], [1.06, 7.12, 10.484], [7.487, 4.775, 5.394], [0.604, 3.731, 7.952], [3.409, 4.463, 6.387], [5.507, 8.925, 7.23], [6.265, 3.812, 5.953], [9.587, -0.153, 17.457], [4.721, 2.654, 12.355], [0.049, 7.833, 8.249], [8.898, 9.411, 18.56], [2.859, 7.511, 6.848], [6.85, 4.154, 12.226], [9.984, 9.557, 6.249], [7.752, 10.435, 12.774], [9.77, 0.587, 6.741], [8.689, 3.327, 22.586], [1.696, 8.578, 22.593], [6.94, 9.992, 23.071], [3.44, 0.932, 24.6], [-0.051, 4.729, 20.921], [1.664, 0.381, 19.954], [1.77, 4.21, 20.166], [5.191, 2.079, 24.174], [1.296, 2.257, 16.074], [5.957, 0.001, 17.891], [3.445, 8.623, 24.551], [8.524, 8.828, 20.364], [3.973, 6.467, 17.355], [1.693, 5.856, 22.783], [6.942, 6.183, 24.595], [1.878, 7.448, 14.497], [6.941, 4.742, 23.07], [1.692, 3.328, 22.589], [8.919, 4.55, 18.478], [5.194, 3.325, 22.587], [3.441, 9.991, 23.075], [6.69, 6.433, 16.847], [8.691, 8.576, 22.589], [2.72, 0.864, 16.606], [-0.057, 6.182, 24.598], [5.19, 0.605, 22.786], [6.942, 0.933, 24.596], [8.638, 1.151, 17.178], [8.028, 4.831, 16.602], [6.555, 3.495, 16.958], [8.69, 2.08, 24.171], [3.443, 3.374, 24.545], [2.102, 3.9, 18.219], [1.694, 7.327, 24.175], [1.692, 0.606, 22.785], [-0.059, 0.934, 24.598], [3.443, 6.181, 24.596], [1.01, 2.27, 19.943], [9.848, 7.197, 20.41], [3.542, 4.286, 20.983], [-0.058, 9.993, 23.074], [3.442, 4.742, 23.069], [8.716, 5.465, 20.208], [4.58, 8.365, 19.021], [5.369, 3.628, 20.51], [1.08, 7.989, 12.62], [7.073, 4.582, 20.958], [7.416, 7.108, 19.732], [9.276, 6.521, 16.285], [5.192, 7.328, 24.171], [1.692, 2.079, 24.173], [-0.059, 8.624, 24.549], [5.747, 6.782, 18.542], [2.113, 6.272, 19.811], [5.42, 1.893, 19.753], [8.692, 0.603, 22.783], [1.211, 7.702, 20.723], [5.19, 8.576, 22.586], [5.09, -0.109, 19.678], [1.793, 8.833, 19.226], [5.192, 5.854, 22.781], [3.772, 4.46, 14.986], [6.939, 8.625, 24.546], [1.339, 7.19, 17.076], [6.942, 3.376, 24.547], [3.127, 0.617, 18.568], [-0.061, 3.375, 24.544], [-0.059, 4.743, 23.071], [8.692, 7.328, 24.174], [8.692, 5.855, 22.784], [0.012, 9.749, 20.901], [6.514, 1.494, 16.762], [6.69, 7.166, 14.616], [0.755, 9.944, 12.872], [6.836, 9.868, 20.784], [0.045, 7.637, 15.645], [0.06, 2.736, 17.859], [7.638, 5.144, 14.517], [4.538, 6.908, 14.479], [0.507, 0.498, 18.011], [4.065, 4.12, 17.128], [3.189, 9.251, 16.53], [6.761, 1.272, 14.821], [3.188, 5.711, 13.856], [5.114, 0.155, 12.954], [9.552, 3.611, 16.037], [3.831, 8.969, 14.211], [1.026, 2.091, 13.358], [0.32, 3.351, 14.596], [2.974, 8.297, 12.394], [3.364, 10.288, 20.95], [5.258, 4.906, 18.952], [2.583, 0.322, 14.56], [4.356, 1.926, 16.518], [9.944, 7.657, 13.903], [2.867, 7.918, 17.822]]}, "notes_on_the_results": {"known_limit": "Where our DFT code holds a lanthanide's 4f shell in the core, it uses pslibrary's PAW files with an added f projector. That projector was set by agreement with VASP, so a repeat in VASP isn't wholly independent. "}, "run_times": ["melt and quench of 2 cells with the learned potential PET-MAD, 64 runs (168 atoms): 1,987 to 5,715 s each on 4 vCPUs (AMD EPYC, Intel Xeon).", "r²SCAN relaxation in our DFT code, 127 runs (168 atoms): 121 to 622 s each on 16 vCPUs (AMD EPYC, Intel Xeon).", "HSE06 single point in our DFT code, 4 runs (168 atoms): 424 to 1,151 s each on 16 vCPUs (AMD EPYC, Intel Xeon)."]}